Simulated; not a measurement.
{"material": "P4₁32 Ta₃Al₂C(100) on Fd-3m ScNi₂(100)", "family": "joints between two conductors", "design": {"substrate": "ScNi2", "film": "Ta3Al2C", "fit": 1}, "method": "One abrupt interface between two stoichiometric slabs in vacuum, at 0 K, with the film strained to the substrate. Indices are on the axes of each space group's standard setting. Each crystal was relaxed beforehand in r²SCAN+rVV10 in VASP. The learned potential PET-MAD ranked its faces and endings, and with D3 chose the arrangement, and but for magnetic metals and some other magnets set the film's thinning and inner displacements and each slab's far face, which DFT holds as they are. r²SCAN+rVV10 in our DFT code (PAW, 480 eV, dipole correction) relaxed up to 6 Å on each side of the interface, and the same atoms of each slab alone, for up to three pairs of endings. The values are those of the pair with the highest work of separation less the cost of its two cuts, which is the potential's less what the bare slabs gain in DFT.", "check_against_measurements": {"summary": "The works were compared with published values for 30 pairs. The 6 pairs of solid elements, whose values rest on estimated surface energies, were 0.27 J/m² off (root mean square), but the 24 of a metal on a carbide, nitride or boride, mostly measured as liquid drops and then raised by 28% (the median by which the solid metals' calculated surface energies exceed their liquids' measured surface tensions), were 1.3 J/m² too high on average, and their differences hardly beat predicting none (1.15 against 1.26 J/m²). The work functions of 41 faces, nearly all of elements, were 0.31 eV off, and 0.11 eV too low on average. Works between other compounds, and the distance, are unchecked. About a fifth of the library was added after this comparison: most of its magnets, ordered alloys and semimetals, every crystal of over 24 atoms, and those with Pr, Nd or a noble gas.", "properties": {"work of separation": {"bar": "missed, with an error in a change of 1.18 J/m², against a bar of 0.45 and 1.44 for predicting no change", "least_change_taken_as_resolved": "1.45 J/m²"}, "contact potential": {"bar": "missed, with an error in a change of 0.41 eV, against a bar of 0.30 and 0.82 for predicting no change", "least_change_taken_as_resolved": "0.45 eV"}}}, "warnings": ["Nothing tests how far the two crystals would react in time, or whether this interface could be grown. Other faces, endings or oxygen contents can give very different values."], "substrate": {"formula": "ScNi2", "space_group": "Fd-3m", "lattice_lengths_A": [6.838, 6.838, 6.838], "face": "(100)", "cells_in_the_ending": 1, "outer_planes_before_relaxing": "Ni₂, Sc at 0.9 Å, Ni₂ at 1.7 Å, Sc at 2.6 Å", "on_the_relaxed_bare_face": "each element's outermost atom lies at a depth of 0.0 Å for Ni and 0.5 Å for Sc", "bare_work_function_eV": 4.32}, "film": {"formula": "Ta3Al2C", "space_group": "P4_132", "lattice_lengths_A": [7.043, 7.043, 7.043], "face": "(100)", "cells_in_the_ending": 1, "outer_planes_before_relaxing": "TaC, TaAl at 0.5 Å, TaAl at 1.3 Å, TaC at 1.8 Å", "on_the_relaxed_bare_face": "each element's outermost atom lies at a depth of 0.0 Å for C, 0.1 Å for Ta and 0.2 Å for Al", "note": "The lattice lengths are the unstrained crystal's, and the bare levels the strained film's.", "bare_work_function_eV": 4.3}, "fit": "1 cell of Ta₃Al₂C(100) on 2 of ScNi₂(100), with [001] along [001], in 46.8 Å² and 84 atoms; the film is strained by −2.9% and −2.9% in the plane and +2.6% along its normal", "values": {"work_of_separation_J_per_m2": 4.48, "shortest_distance_across_A": 2.03, "contact_potential_eV": -0.02}, "standard_errors": {"work_of_separation_J_per_m2": 0.14, "contact_potential_eV": 0.2, "shortest_distance_across_A": 0.06}, "definitions": {"work_of_separation_J_per_m2": "The energy to part the interface into two relaxed slabs, with the film still strained.", "shortest_distance_across_A": "The shortest distance between an atom of the substrate and one of the film.", "contact_potential_eV": "The film's work function less the substrate's, on the bare faces that join.", "standard_errors": "Rough allowances for tied endings, a field in a slab, charge in r²SCAN's bands or a semimetal's gap on the k-mesh. They aren't statistical, and leave out the method's own error."}, "search": ["the learned potential PET-MAD, with D3's dispersion, relaxed 120 placings of 9 pairs of endings, and has a work of separation of 4.77 J/m² for this one", "ScNi₂ ends, before relaxing and in one cell of its face, in Ni₂, Sc at 0.9 Å, Ni₂ at 1.7 Å, Sc at 2.6 Å", "Ta₃Al₂C ends, before relaxing and in one cell of its face, in TaC, TaAl at 0.5 Å, TaAl at 1.3 Å, TaC at 1.8 Å", "Ta₃Al₂C is chiral, and the search may have laid it in either hand"], "other_endings": ["in the same DFT with ScNi₂ ending in Ni, Sc at 0.9 Å, Ni₂ at 1.7 Å, Sc at 2.6 Å (the cut goes through a plane of Ni₂, and leaves it partly filled, with Ni) and Ta₃Al₂C ending in TaAl, TaC at 0.6 Å, TaAl at 1.0 Å, TaAl at 1.8 Å, which ranks 0.03 J/m² behind: contact potential +0.12 eV and work of separation 4.75 J/m², with a bare work function of 3.92 eV for ScNi₂, a bare work function of 4.03 eV for Ta₃Al₂C and C–Ni nearest across (its joined cell's furthest atom, of Ni, moved 2.20 Å; less sure, for a rearranged joined cell and a rearranged bare slab)", "in the same DFT with ScNi₂ ending in Ni, Sc at 0.9 Å, Ni₂ at 1.7 Å, Sc at 2.6 Å (the cut goes through a plane of Ni₂, and leaves it partly filled, with Ni), which ranks 0.25 J/m² behind: contact potential +0.38 eV and work of separation 4.45 J/m², with a bare work function of 3.92 eV for ScNi₂ and C–Ni nearest across (its joined cell's furthest atom, of Ni, moved 2.24 Å; less sure, for a rearranged joined cell and a rearranged bare slab)", "another pair of endings ties with the first, in this ranking or in the potential's alone, so its values could have come first"], "bonding": "shortest distance across 2.03 Å (C–Ni, the film's atom first); contacts within 1.17 times their covalent radii and 0.7 Å of both atoms' shortest: C–Ni 6.4 per nm² at 2.03–2.09 Å, Al–Ni 8.6 per nm² at 2.35–2.76 Å, Ta–Ni 23.5 per nm² at 2.44–3.05 Å, C–Sc 2.1 per nm² at 2.47 Å, Al–Sc 4.3 per nm² at 2.61–3.04 Å, Ta–Sc 6.4 per nm² at 2.90–3.07 Å", "structure": {"cell_A": [[4.835, 4.835, 0.0], [-4.835, 4.835, 0.0], [0.0, 0.0, 38.4]], "symbols": "Sc Ni Ni Sc Ni Ni Sc Ni Ni Sc Ni Ni Sc Ni Ni Sc Ni Ni Sc Ni Ni Sc Ni Ni Sc Ni Ni Sc Ni Ni Sc Ni Ni Sc Ni Ni Sc Ni Ni Sc Ni Ni Al Ta Ta Al Ta C Al Ta Ta Al Ta C Al Ta Ta Al Ta C Al Ta Ta Al Ta C Al Ta Ta Al Ta C Al Ta Ta Al Ta C Al Ta Ta Al Ta C", "substrate_atoms": 42, "positions_from_the_learned_potential_A": [[-2.42, 4.83, 7.29], [0.0, 3.58, 8.09], [0.0, 1.26, 8.09], [-2.42, 7.25, 9.0], [-1.22, 4.83, 9.71], [-3.62, 4.84, 9.72], [0.0, 2.42, 10.64], [-2.42, 6.04, 11.45], [2.42, 3.63, 11.45], [0.0, 0.0, 12.32], [1.21, 2.43, 13.16], [-1.21, 7.25, 13.15], [-2.43, 4.83, 14.01], [-0.02, 3.65, 14.85], [-0.01, 1.22, 14.86], [-2.37, 7.28, 15.69], [-1.31, 4.89, 16.56], [-3.69, 4.86, 16.57], [0.06, 2.67, 17.29], [-2.71, 6.22, 18.31], [2.47, 3.71, 18.4], [2.42, 4.83, 7.29], [0.0, 8.41, 8.09], [0.0, 6.09, 8.09], [2.42, 7.25, 9.0], [3.62, 4.83, 9.71], [1.21, 4.84, 9.72], [0.0, 7.25, 10.64], [2.42, 6.04, 11.45], [-2.42, 3.63, 11.45], [0.0, 4.84, 12.32], [1.21, 7.23, 13.14], [-1.21, 2.43, 13.15], [2.42, 4.83, 14.01], [0.04, 8.47, 14.82], [-0.0, 6.05, 14.86], [2.38, 7.22, 15.71], [3.66, 4.73, 16.52], [1.2, 4.84, 16.61], [-0.07, 6.95, 17.53], [2.64, 5.99, 18.19], [-2.53, 3.45, 18.09], [-2.47, 5.12, 31.11], [-0.17, 1.14, 30.84], [2.61, 3.19, 30.29], [1.92, 5.99, 30.32], [0.56, 8.39, 29.64], [0.6, 2.84, 29.88], [-0.61, 5.88, 29.43], [-1.4, 3.22, 29.18], [-3.42, 6.06, 28.49], [3.52, 5.22, 28.42], [1.06, 3.99, 28.0], [-3.04, 4.01, 27.96], [-1.29, 7.6, 27.57], [1.41, 6.79, 27.38], [-1.44, 4.81, 26.73], [-0.62, 2.1, 26.59], [-4.23, 4.45, 26.16], [0.61, 5.17, 26.17], [1.82, 2.11, 25.75], [2.65, 4.81, 25.6], [-0.21, 6.79, 24.94], [-2.35, 2.78, 24.78], [0.15, 4.0, 24.37], [-0.57, 8.83, 24.36], [-2.35, 5.22, 23.94], [-0.21, 1.22, 23.81], [2.63, 3.17, 23.15], [1.8, 5.89, 23.0], [0.59, 8.38, 22.54], [0.58, 2.81, 22.54], [-0.62, 5.88, 22.13], [-1.49, 3.23, 22.05], [-3.42, 5.99, 21.32], [3.52, 5.17, 21.32], [1.11, 3.98, 20.76], [-3.05, 3.99, 20.62], [-1.34, 7.49, 20.26], [1.36, 6.76, 20.23], [-1.15, 4.84, 19.53], [-0.72, 2.15, 19.73], [0.26, 9.38, 19.07], [0.92, 4.98, 18.66]], "relaxed_positions_A": [[-2.42, 4.83, 7.29], [0.0, 3.58, 8.09], [0.0, 1.26, 8.09], [-2.42, 7.25, 9.0], [-1.22, 4.83, 9.71], [-3.62, 4.84, 9.72], [0.0, 2.42, 10.64], [-2.42, 6.04, 11.45], [2.42, 3.63, 11.45], [0.0, 0.0, 12.32], [1.21, 2.43, 13.16], [-1.21, 7.26, 13.16], [-2.42, 4.83, 14.03], [-0.02, 3.65, 14.85], [-0.0, 1.22, 14.86], [-2.37, 7.28, 15.71], [-1.32, 4.89, 16.57], [-3.69, 4.87, 16.59], [0.05, 2.69, 17.32], [-2.75, 6.23, 18.38], [2.52, 3.72, 18.37], [2.42, 4.83, 7.29], [0.0, 8.41, 8.09], [0.0, 6.09, 8.09], [2.42, 7.25, 9.0], [3.62, 4.83, 9.71], [1.21, 4.84, 9.72], [0.0, 7.25, 10.64], [2.42, 6.04, 11.45], [-2.42, 3.63, 11.45], [0.0, 4.84, 12.32], [1.21, 7.24, 13.14], [-1.22, 2.42, 13.16], [2.42, 4.85, 14.04], [0.04, 8.46, 14.84], [-0.01, 6.04, 14.85], [2.37, 7.24, 15.74], [3.67, 4.77, 16.52], [1.21, 4.84, 16.6], [-0.08, 6.92, 17.56], [2.61, 6.01, 18.21], [-2.54, 3.47, 18.14], [-2.48, 5.1, 31.17], [-0.18, 1.12, 30.9], [2.6, 3.17, 30.34], [1.91, 5.97, 30.37], [0.55, 8.37, 29.7], [0.59, 2.82, 29.93], [-0.62, 5.86, 29.48], [-1.41, 3.2, 29.24], [-3.43, 6.04, 28.54], [3.51, 5.2, 28.47], [1.05, 3.97, 28.06], [-3.05, 3.99, 28.02], [-1.3, 7.58, 27.62], [1.4, 6.77, 27.44], [-1.45, 4.78, 26.79], [-0.63, 2.08, 26.64], [-4.24, 4.43, 26.22], [0.6, 5.15, 26.23], [1.81, 2.09, 25.8], [2.64, 4.79, 25.66], [-0.21, 6.77, 24.99], [-2.35, 2.75, 24.83], [0.15, 3.97, 24.43], [-0.58, 8.81, 24.41], [-2.35, 5.2, 23.99], [-0.21, 1.2, 23.86], [2.62, 3.16, 23.2], [1.79, 5.88, 23.06], [0.59, 8.37, 22.56], [0.57, 2.82, 22.58], [-0.63, 5.87, 22.18], [-1.5, 3.23, 22.08], [-3.43, 5.98, 21.35], [3.52, 5.16, 21.37], [1.13, 3.91, 20.7], [-3.08, 3.96, 20.62], [-1.33, 7.47, 20.28], [1.33, 6.72, 20.26], [-1.12, 4.85, 19.58], [-0.73, 2.14, 19.74], [0.24, 9.37, 19.07], [0.93, 4.95, 18.66]], "largest_force_eV_per_A": 0.018}, "run_times": ["structure search with the learned potential PET-MAD and D3 (84 atoms): 312 s on 16 vCPUs (Intel Xeon).", "r²SCAN+rVV10 relaxation of a slab in our DFT code, 7 runs (42 to 84 atoms): 36 to 204 s each on 16 vCPUs (AMD EPYC, Intel Xeon).", "r²SCAN+rVV10 single point of a slab in our DFT code, 7 runs (42 to 84 atoms): 61 to 333 s each on 16 vCPUs (AMD EPYC, Intel Xeon)."]}